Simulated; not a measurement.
{"formula": "Nb2AlC", "space_group": "P6_3/mmc", "property": "relaxed structure and ground state", "method": {"name": "rVV10", "program": "VASP 6.6.1", "in_general": "The crystal is relaxed with density functional theory in VASP, a plane-wave PAW code, using rVV10, a nonlocal van der Waals functional, with spin. DFT starts from a learned potential's guess (PET-MAD or PET-OMat) where that lies near the starting structure, and from the starting structure too where the guess goes far. A few collinear magnetic orders are tried wherever a moment survives, and the relaxation keeps the starting symmetry unless such an order lowers it. All this is at 0 K, for perfectly ordered crystals, without zero-point energy, spin–orbit coupling or a Hubbard U. VASP gives the energies, forces and stresses, and our own optimiser moves the atoms and the cell, with the stress corrected for the finite cutoff."}, "values": {"volume_Å3_per_atom": 14.85, "density_g_per_cm3": 6.28, "formation_energy_eV_per_atom": -0.484, "band_gap_eV": 0.0, "magnetic_order": "none"}, "structure": {"cell": {"a": 3.132, "c": 13.992}, "sites": [["Nb", "4f", "1/3", "2/3", 0.5901], ["Al", "2c", "1/3", "2/3", 0.25], ["C", "2a", 0, 0, 0]], "relaxed_in": "rVV10", "starting_structure": "a calculated one from the Materials Project", "before_relaxation": {"space_group": "P6_3/mmc", "cell": {"a": 3.123, "c": 13.938}, "sites": [["Nb", "4f", "1/3", "2/3", 0.5897], ["Al", "2c", "1/3", "2/3", 0.25], ["C", "2a", 0, 0, 0]]}}, "notes_on_the_results": {"notes": ["Relaxed Nb₂AlC: space group P6_3/mmc, 8 atoms in the primitive cell, 14.85 Å³ per atom, 6.28 g/cm³", "Neighbours: Nb has 3 C at 2.20 Å, 3 Al at 2.88 Å and 9 Nb (3 at 3.10 and 6 at 3.13 Å). Al has 6 Nb at 2.88 Å and 6 Al at 3.13 Å [anticuboctahedron]. C has 6 Nb at 2.20 Å [CNb₆ octahedron].", "Formation energy: −0.484 eV per atom, from bcc Nb (space group Im-3m), fcc Al (space group Fm-3m) and graphite (space group P6_3/mmc).", "Magnetism: no moments. No lower state came from starting with parallel spins.", "Band gap (rVV10): none, so it is a metal. The density of states at the Fermi level, averaged over about 0.1 eV, is 0.43 per eV per atom."]}, "run_times": {"this_calculation": ["VASP, rVV10 single point, 4 runs (8 atoms): from 29 s (300 k-points, light settings) to 57 s (507 k-points) on 16 vCPUs, summing to 2.6 min.", "The learned potential PET-OMat, finite-difference Hessian to precondition DFT's relaxation, 2 runs (8 atoms): 11 to 13 s each on 4 vCPUs (AMD EPYC).", "VASP, rVV10 relaxation, 2 runs (8 atoms, 4 steps): 2.1 min (300 k-points) and 3.4 min (507 k-points) on 16 vCPUs.", "VASP, rVV10 single point with band energies (8 atoms, 507 k-points, bands at 114 k-points): 1.9 min on 16 vCPUs (Intel Xeon).", "Together these used 2.7 vCPU-hours."]}}